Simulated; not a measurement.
{"fragment": "Co(CH3NC(CH3)NCH2)(Me-amd)", "formula": "CoC8H17N4", "abbreviations": {"Me-amd": "N,N'-dimethylacetamidinate, C4H9N2"}, "face": "CoSi₂(110)", "about": "Part of a network of reactions for the thermal atomic layer deposition of CoSi2 on itself. The slab was cut from the crystal at rev-vdW-DF2's lattice (a = 5.349 Å), and is 7.6 Å thick, with its lowest 60% of atoms held and Co and Si outermost. In rev-vdW-DF2 its surface energy is 16% above that of the lowest face that was tried, (111), at chemical potentials midway between those of the film's equilibria with its two neighbouring solids. In rev-vdW-DF2's tests of this slab with Cl, CO and an adatom, a finer k-mesh than the energies' moved an energy of adsorption by up to 0.03 eV (1.8%), a wider cell (where the site was the same) by 0.02 eV (1.3%), and more held layers by 0.03 eV (1.8%), where the percentages are of those energies' mean size.", "method": "Plane-wave PAW DFT. rev-vdW-DF2 made the structures and vibrations, from starts that learned potentials proposed, and r²SCAN+rVV10, optB88-vdW and RPBE are single points on those structures. optB88-vdW is close kin to rev-vdW-DF2, so their agreement shows little, and RPBE has no dispersion, so it binds large fragments too weakly. A star marks what is adsorbed. Each fragment is alone in its cell on a clean face, where a film that grows is crowded and rough. Energies are electronic, with no zero-point energy unless they say so. The slab is Co40Si80, with its lowest 72 atoms held, in a cell of 1.62 nm² by 25 Å, with a dipole correction. Its k-mesh is 2×2 shifted for structures and 2×2 shifted for energies, which are extrapolated from a Gaussian smearing of 0.2 eV. Each energy had a search for lower electronic states. rev-vdW-DF2's also tested for a magnet, and the other methods have spin only where it found one. Free molecules and solids were relaxed in rev-vdW-DF2 too, in cells and meshes of their own, and each method has one cutoff for them and the slab. Atoms count as bonded within 1.22 times the sum of their covalent radii plus 0.1 Å, and hollows of different stacking aren't told apart. Wavenumbers are with the slab held still, so by the reduced mass the stretch of a bond to one of its atoms is too low, by up to about half where that atom is much the lighter.", "search": "The learned potential PET-MAD relaxed 112 starts, which were made by docking it at random sites. It then tried 96 changes to the lowest. Another learned potential relaxed 144 more starts. DFT relaxed 5 of the proposed structures. Its state came from none of those searches' starts, but from a second search or a saddle's descent.", "known_errors": ["Against 9 binding energies of H, O and small molecules on Ru, Rh and Ir, derived from measurements, the mean absolute error was 0.33 eV (29% of the mean size) in rev-vdW-DF2, 0.49 (43%) in r²SCAN+rVV10, 0.33 (29%) in optB88-vdW and 0.29 (25%) in RPBE. In rev-vdW-DF2, all of them were too strong. RPBE's error is mostly that of NH₃ and two alkanes, which it binds too weakly or not at all. In rev-vdW-DF2, 7 differences between them of over 0.2 eV (0.61 on average) were 25% off, and 100% had the right sign. So rev-vdW-DF2 missed our pass mark (0.2 eV and 25%, with differences under 50% off and 85% right in sign). Trends between faces are barely tested. No measured case had a halogen, a precursor or a large ligand, or was on Mo or a compound.", "In all 26 whole reactions that were checked against tabulated enthalpies (of metal halides, carbonyls and RuO₄), all four methods put the way from the gaseous precursor to the film too far uphill, by a mean 1.6 to 1.9 eV a molecule (47% to 57% of the mean size). Their spread doesn't show this error, and how it's shared among the steps is unknown.", "A random 75 early fragments were searched again, about three times as hard and from another seed. In rev-vdW-DF2 that found a state over 0.1 eV lower (3% of a mean formation energy) in 6 of them, by at most 0.8 eV. The larger ones among them had had about 50 to 65 starts on PET-MAD, where later ones have 112."], "formation_energy_eV": {"reaction": "Co(solid) + 8 CH4(g) + 4 NH3(g) → Co(CH3NC(CH3)NCH2)(Me-amd)* + 13.5 H2(g)", "rev-vdW-DF2": 6.98, "r²SCAN+rVV10": 7.97, "optB88-vdW": 6.71, "RPBE": 11.08, "range": "4.37 eV, 53% of their mean size (1.26 eV without RPBE)", "signs": "agree"}, "in_rev-vdW-DF2": {"bonded": "Co to 2 Co and 2 Si; N to 1 Co (×2); N to 1 Si (×2)", "bonds_to_the_slab_Å": {"Co1–Si(s)": [2.11, 2.2], "Co1–Co(s)": [2.38, 2.56], "N5–Co(s)": [1.93], "N11–Si(s)": [1.84], "N20–Co(s)": [2.0], "N26–Si(s)": [1.92]}, "own_bonds_Å": {"Co1–C2": 1.93, "C2–N5": 1.44, "N5–C6": 1.32, "C6–C7": 1.5, "C6–N11": 1.36, "N11–C12": 1.46, "Co1–N20": 1.94, "C16–N20": 1.5, "N20–C21": 1.38, "C21–C22": 1.5, "C21–N26": 1.32, "N26–C27": 1.47}, "bader_charge_e": -1.59, "bader_charges_e": {"Co1": -0.06, "C2": 0.14, "N5": -1.14, "C6": 1.02, "C7": 0.02, "N11": -1.4, "C12": 0.32, "C16": 0.28, "N20": -1.05, "C21": 0.96, "C22": 0.02, "N26": -1.35, "C27": 0.3}, "work_function_eV": {"clean": 5.1, "with_it": 3.49}, "d_band_centre_of_the_bonded_atoms_when_clean_eV": -1.16, "largest_move_of_a_slab_atom_Å": 0.34, "poses_and_their_eV_above_it_on_the_structures_mesh": [["Co to 2 Co and 2 Si; N to 1 Co (×2); N to 1 Si (×2)", 0.0], ["Co to 1 Co and 1 Si; C to 1 Si; N to 1 Si (×2); N to 1 Co", 0.13], ["Co to 1 Co and 1 Si; C to 1 Si (×2); N to 1 Si (×2); N to 1 Co (×2)", 0.18], ["Co to 1 Co and 1 Si; C to 1 Si; N to 1 Si (×3); N to 1 Co", 0.34], ["Co to 2 Co and 2 Si; C to 1 Si; N to 1 Si; N to 1 Co (×2)", 0.51]], "structure_Å": "Co1 0.00 0.00 1.51; C2 -0.63 -1.25 2.84; H3 -0.96 -0.71 3.75; H4 0.17 -1.97 3.09; N5 -1.71 -1.86 2.11; C6 -2.86 -2.18 2.66; C7 -3.04 -2.23 4.15; H8 -3.59 -1.34 4.51; H9 -3.63 -3.11 4.45; H10 -2.07 -2.27 4.65; N11 -3.90 -2.51 1.84; C12 -5.16 -2.93 2.45; H13 -5.92 -3.03 1.67; H14 -5.52 -2.16 3.16; H15 -5.07 -3.90 2.97; C16 -0.09 2.45 2.81; H17 0.29 3.47 2.97; H18 -1.02 2.51 2.24; H19 -0.31 1.99 3.79; N20 0.90 1.64 2.03; C21 2.15 1.65 2.61; C22 2.27 1.41 4.09; H23 3.13 0.76 4.30; H24 2.43 2.35 4.64; H25 1.37 0.92 4.48; N26 3.21 1.94 1.89; C27 4.51 2.08 2.57; H28 4.90 1.11 2.89; H29 4.42 2.75 3.44; H30 5.22 2.53 1.87; Co(s) 0.86 1.65 0.03; Co(s) -1.35 -1.76 0.22; Si(s) 0.94 -0.99 -0.09; Si(s) -1.39 0.69 -0.05; Si(s) -3.48 -2.66 0.05; Si(s) 3.01 2.43 0.05"}, "run_times": ["a search for a fragment's poses with the learned potential PET-MAD (150 atoms): 2,483 s on 16 vCPUs (Intel Xeon).", "relaxations with a learned potential, and not DFT (150 atoms): 48 s on one shared H100.", "rev-vdW-DF2 relaxation of a slab, 6 runs (120 to 150 atoms): 55 to 1,156 s each on 16 vCPUs (AMD EPYC, AMD EPYC 9755, Intel Xeon).", "rev-vdW-DF2 single point on a slab, with a search for lower electronic states, 3 runs (120 to 150 atoms): 35 to 671 s each on 16 vCPUs (AMD EPYC, AMD EPYC 9755).", "r²SCAN+rVV10 single point on a slab, with a search for lower electronic states, 2 runs (120 to 150 atoms): 339 to 380 s each on 16 vCPUs (AMD EPYC 9755, Intel Xeon).", "optB88-vdW single point on a slab, with a search for lower electronic states, 2 runs (120 to 150 atoms): 44 to 126 s each on 16 vCPUs (AMD EPYC, AMD EPYC 9755).", "RPBE single point on a slab, with a search for lower electronic states, 2 runs (120 to 150 atoms): 69 to 92 s each on 16 vCPUs (Intel Xeon, Intel Xeon 6975P-C).", "rev-vdW-DF2 force constants of an adsorbate by finite differences in the DFT code, 5 runs (150 atoms): 1,658 to 2,231 s each on 16 vCPUs (AMD EPYC 9755, Intel Xeon 6975P-C)."]}